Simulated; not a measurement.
{"formula": "BaCuScTe3", "space_group": "Cmcm", "property": "relaxed structure and formation energy", "method": {"name": "r²SCAN+rVV10", "program": "dft"}, "notes": ["The values with spin–orbit coupling rest on a further run, with no atom moved. All the others leave it out.", "The hull is built from a list of measured and predicted phases of these elements, in the same method. Most of those were relaxed by a learned potential and then loosely by DFT, which in a few left the potential's cell as it was.", "In our tests the cohesive energies of 22 transition metals missed by 0.4 eV per atom on average, and a compound carries its elements' errors in proportion.", "A label such as Te1 counts that element's sites, in the structure's order.", "The formation energy is relative to bcc Ba, fcc Cu, hcp Sc (ferromagnetic in r²SCAN+rVV10, unlike the real metal; the moments lower that metal by about 40 meV per Sc atom) and trigonal Te.", "Our list of phases has no other structure of this formula, so none was compared.", "r²SCAN+rVV10 puts Cu's and Ag's filled d levels too high, so such a compound's gap is typically 0.6 to 1.1 eV too narrow, and can close.", "With spin–orbit coupling a gap in r²SCAN+rVV10 is usually too narrow, so it needn't be nearer the real one than the gap without."], "caution": "Some of these results are doubtful; see the notes after them.", "values": {"formation_energy_eV_per_atom": -1.368, "energy_above_hull_meV_per_atom": 0, "cohesive_energy_eV_per_atom": 4.38, "band_gap_eV": 0.42, "gap_is_direct": false, "least_direct_gap_eV": 0.75, "density_g_per_cm3": 6.01, "volume_Å3_per_atom": 28.96, "magnetic_order": "none", "formation_energy_with_spin_orbit_eV_per_atom": -1.36, "band_gap_with_spin_orbit_eV": 0.22, "least_direct_gap_with_spin_orbit_eV": 0.55, "dimensions_of_bonding": 3, "is_polar": false, "nearest_neighbours_Å": {"Cu–Te": 2.61, "Sc–Te": 2.92, "Ba–Te": 3.46}, "neighbours": {"Ba": "8 Te (2 at 3.46, 4 at 3.50 and 2 at 3.75 Å)", "Cu": "4 Te (2 at 2.61 and 2 at 2.62 Å) [CuTe₄ tetrahedron]", "Sc": "6 Te (2 at 2.92 and 4 at 2.96 Å) [ScTe₆ octahedron, angles 86 to 94°]", "Te1": "2 Cu at 2.62 Å (111° apart), 2 Sc at 2.92 Å and 2 Ba at 3.46 Å", "Te2": "1 Cu at 2.61 Å, 2 Sc at 2.96 Å and 3 Ba (2 at 3.50 and 1 at 3.75 Å)"}, "shortest_distances_of_other_pairs_Å": {"Cu–Sc": 3.53, "Ba–Cu": 3.81}, "lowest_mixture_of_other_formulas": [{"formula": "BaSc2Te4", "space_group": "Pnma", "share_of_atoms": 0.583, "formation_energy_eV_per_atom": -1.666, "structure_is_from": "the Materials Project"}, {"formula": "Cu7Te4", "space_group": "P-3m1", "share_of_atoms": 0.229, "formation_energy_eV_per_atom": -0.071, "structure_is_from": "OQMD"}, {"formula": "BaTe", "space_group": "Fm-3m", "share_of_atoms": 0.167, "formation_energy_eV_per_atom": -2.114, "structure_is_from": "the Materials Project"}, {"formula": "Cu", "share_of_atoms": 0.021}], "energy_above_that_mixture_meV_per_atom": -28}, "structure": {"cell": {"a": 4.317, "b": 14.66, "c": 10.984}, "sites": [["Ba", "4c", 0, 0.2485, 0.25], ["Cu", "4c", 0, 0.5344, 0.25], ["Sc", "4a", 0, 0, 0], ["Te", "4c", 0, 0.9329, 0.25], ["Te", "8f", 0, 0.3672, 0.5523]], "relaxed_in": "r²SCAN+rVV10", "before_relaxation": {"source": "a calculated one from the Open Quantum Materials Database", "space_group": "Pnma", "cell": {"a": 11.1, "b": 4.341, "c": 14.843}, "sites": [["Ba", "4c", 0.2361, 0.25, 0.0039], ["Cu", "4c", 0.253, 0.25, 0.7174], ["Sc", "4c", 0.4782, 0.25, 0.2476], ["Te", "4c", 0.0625, 0.25, 0.6147], ["Te", "4c", 0.2332, 0.25, 0.3189], ["Te", "4c", 0.4574, 0.25, 0.6234]]}}, "notes_on_the_results": {"notes": ["DFT reaches this structure both by itself and after a learned potential has taken the relaxation's first steps. No distortion of lower symmetry was looked for, except any that an order of spins or orbitals brings, so the crystal may be unstable against one.", "With a gap as narrow as this crystal's, r²SCAN+rVV10 can put the wrong valley lowest, as it does in Ge.", "The crystal's relaxation began in space group Pnma with 24 atoms in the primitive cell, and ended within 0.03 Å of the higher symmetry of space group Cmcm.", "Through its 8 Te, Ba shares faces with 2 Ba, edges with 4 Ba, 3 Cu and 6 Sc, and corners with 4 Cu and 4 Sc. Through its 4 Te, Cu shares edges with 3 Ba and 4 Sc, and corners with 4 Ba and 2 Cu (Cu–Te–Cu 111°). Through its 6 Te, Sc shares edges with 6 Ba, 4 Cu and 2 Sc, and corners with 4 Ba and 2 Sc (Sc–Te–Sc 141°).", "The relaxed crystal is itself among the listed phases, one from OQMD.", "No moments survive from a start with parallel spins.", "The band gap is indirect, from Γ to the zone-boundary point k = (0, 1, 0). The least direct gap lies at Γ. Here k is in the reciprocal axes of the conventional cell."], "on_the_method": {"known_error": "On compounds with a large volume per atom in our tests, it missed measured formation enthalpies by 0.06 eV per atom and volumes by 1.7% on average. Its competing phases and elements may have used any of our builds. Put on one zero, their energies agreed within 0.13 meV per atom in nine of ten, but about one magnetic run in fifty ended in another state."}}, "run_times": {"relaxation_and_ground_state": ["The learned potential PET-MAD, first guess at the structure, which DFT may not use (24 atoms): 10 s on 4 vCPUs (AMD EPYC).", "r²SCAN+rVV10 single point, 5 runs: from 12 s (12 atoms, 48 k-points) to 60 s (24 atoms, 12 k-points, spin-polarised) on 4 vCPUs (Intel Xeon), summing to 2.7 min.", "r²SCAN+rVV10 single point, 3 runs: from 6 s (12 atoms, 160 k-points) to 26 s (24 atoms, 64 k-points) on 16 vCPUs, summing to 55 s.", "r²SCAN+rVV10 relaxation, 5 runs: from 9 s (12 atoms, 81 k-points, 2 steps) to 37 s (24 atoms, 36 k-points, 4 steps) on 16 vCPUs, summing to 1.9 min.", "r²SCAN+rVV10 single point with band energies (12 atoms, 80 k-points, bands at 71 k-points): 15 s on 16 vCPUs (Intel Xeon).", "r²SCAN+rVV10 single point with band energies (12 atoms, 80 k-points, bands at 15 k-points): 18 s on 4 vCPUs (AMD EPYC).", "r²SCAN+rVV10+SOC single point with band energies, 2 runs (12 atoms, 48 k-points): 11 s (bands at 11 k-points) and 31 s (with a search for the band edges over many further k-points) on 16 vCPUs.", "Together these used 74 vCPU-minutes."]}}